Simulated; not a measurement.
{"formula": "Ba2SrSnO", "space_group": "Imma", "property": "surface energy and work function", "of": {"face": "(0 1 1)", "terminations": ["Sr, with O at 1.40 Å beneath it as cut", "Sn, with 2 Ba at 0.10 Å beneath it as cut"]}, "method": {"name": "r²SCAN+rVV10 on a slab", "program": "dft", "known_error": "In our r²SCAN tests, work functions were 0.2 eV too low on average and up to 0.7 (37 faces of 16 crystals), and five elements' mean surface energies within 21% of measurement; compounds' are untested."}, "notes": ["The surface stress is rough: in our test on one face of a metal, it went from 0.8 to 1.9 N/m with the mesh and the thickness.", "The slab's two sides differ, so its energy and stress are their means, and any pair of numbers is in the order of the terminations.", "The slab is bare and stoichiometric. A learned potential (PET-OMat) chose its cut and starting positions, from which r²SCAN+rVV10 relaxed it, with its middle held. A reconstruction may have been missed, and no other thickness was tried.", "The values leave out spin–orbit coupling."], "caution": "The crystal's structure or ground state is in some doubt; see the notes after the results.", "structure": {"cell": {"a": 7.627, "b": 10.451, "c": 7.654}, "sites": [["Ba", "8g", 0.25, 0.0105, 0.25], ["Sr", "4e", 0, 0.25, 0.9766], ["Sn", "4e", 0, 0.25, 0.5057], ["O", "4a", 0, 0, 0]], "relaxed_in": "r²SCAN+rVV10", "starting_structure": "a calculated one, made by putting other elements into a structure from the Materials Project or the Crystallography Open Database and relaxing it with the learned potential PET-OMat", "slab": {"atoms": 30, "thickness_A": 18.5, "surface_cell": {"a": 7.52, "b": 7.52, "gamma": 119.0}}}, "values": {"mean_surface_energy_J_per_m2": 0.9, "work_function_eV": [2.32, 2.98], "mean_tensile_surface_stress_averaged_over_directions_N_per_m": 0.4, "outer_atoms_move_out_from_slab_middle_A": [{"Sr": -0.3}, {"Sn": -0.23}]}, "ground_state": {"method": "r²SCAN+rVV10", "program": "dft", "energy_above_hull_meV_per_atom": 24, "magnetic_order": "none"}, "notes_on_the_results": {"notes": ["The cut breaks 8.1 Ba–Sn (3.81 Å), 8.1 Sr–Sn (3.60 to 4.05 Å), 4.0 Ba–O (2.70 Å) and 2.0 Sr–O (2.62 Å) bonds per nm², for the two new faces together.", "Another cut of this face gives 0.82 J/m².", "The remaining notes are on the crystal's structure and ground state.", "The ground state's bands, in r²SCAN+rVV10, touch or overlap only slightly, and that functional can close a real gap."]}, "run_times": {"this_property": ["The learned potential PET-OMat, first guess at the structure, which DFT may not use (10 atoms): 7 s on 4 vCPUs (AMD EPYC).", "The learned potential PET-OMat, screening and relaxations of candidate slabs, 3 runs (at most 112 atoms): from 70 s (1 face) to 7.1 min (12 faces) on 16 vCPUs (AMD EPYC), summing to 10 min.", "r²SCAN+rVV10 relaxation in a fixed cell, 6 runs (cell with vacuum): from 99 s (30 atoms, 25 k-points, 4 steps) to 11 min (60 atoms, 15 k-points, 7 steps) on 16 vCPUs (Intel Xeon), summing to 25 min.", "r²SCAN+rVV10 single point, 11 runs: from 38 s (10 atoms, 704 k-points) to 4.2 min (60 atoms, 40 k-points, cell with vacuum) on 16 vCPUs, summing to 23 min.", "Together these used 15 vCPU-hours.", "These runs were for 6 cuts of its faces together."]}}